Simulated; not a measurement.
{"formula": "Ca3LaMg4", "space_group": "P4/mmm", "property": "optical response and colour of a metal", "method": {"name": "r²SCAN", "program": "dft", "known_error": "In our tests on 21 metals, its reflectance near 633 nm missed the measured one by 4 percentage points in the median, but by 19 to 28 in copper, TiN and AuAl₂, and in an earlier test by 38 in VN."}, "notes": ["The spectrum is that of independent particles, without local fields or spin–orbit coupling. The free electrons' damping isn't calculated, but taken as 0.1 eV. The transitions between bands are smeared by 0.1 eV, and their lifetimes, which would smooth peaks and dips, are left out.", "A reflectance is a flat surface's at normal incidence, and the colour is that of its mirror reflection in daylight. They and ε are means over polarisations. The film is free-standing and has that mean ε, and the sunlight is AM1.5G. The sphere is far smaller than the wavelength, and a value for a range is a mean over photon energy. The dip is the lowest clear local minimum from 390 to 750 nm, and its place is only rough.", "These are the figures of the magnetic order that is given, and can change much with that order. The plasma energy and colour can be far off if the moments are false. r²SCAN misplaces the f levels of La, so the transitions from or to them are unreliable.", "The lowest plasmon is taken as the first energy at which ε₁ rises through zero with an ε₂ under 2, or under 5 if that zero is sharp. The strongest peak of energy loss can lie far higher. Over 8 eV ε₁ often grazes zero, so the plasmon can be many eV wide, and another zero could have counted. Its energy hasn't been tested against measurement."], "caution": "The crystal's structure or ground state is in some doubt; see the notes after the results.", "structure": {"cell": {"a": 3.978, "c": 15.931}, "sites": [["Ca", "1a", 0, 0, 0], ["Ca", "2g", 0, 0, 0.2483], ["La", "1b", 0, 0, 0.5], ["Mg", "2h", 0.5, 0.5, 0.1231], ["Mg", "2h", 0.5, 0.5, 0.372]], "relaxed_in": "r²SCAN", "starting_structure": "a calculated one from the Alexandria database"}, "values": {"unscreened_plasma_energy_of_free_electrons_eV": 3.72, "least_unscreened_plasma_energy_over_polarisations_eV": 2.98, "polarisation_of_plasmon_and_onset": "across c", "lowest_plasmon_eV": 9.94, "interband_onset_eV": null, "reflectance_percent": {"450 nm": 57, "550 nm": 57, "633 nm": 62, "650 nm": 62}, "permittivity_at_633_nm": {"ε1": -7.8, "ε2": 11}, "dip_in_reflectance": {"wavelength_nm": 390, "reflectance_percent": 54}, "interband_ε2": {"0.5 eV": 78, "0.75 eV": 36, "1 eV": 19, "1.25 eV": 16, "1.5 eV": 17, "2 eV": 11, "3 eV": 6.3, "5 eV": 2.7}, "plasmonic_quality_−ε1/ε2_at_633_nm": 0.7, "colour_CIELAB": {"L*": 81, "a*": 3, "b*": 1, "C*": 3}, "sunlight_absorbed_by_an_opaque_piece_percent": 34, "daylight_through_a_10_nm_film_percent": 39, "width_of_hyperbolic_range_eV": 0.0, "absorption_of_a_small_sphere_in_water_um2_per_um3": {"400 to 700 nm": 30, "700 to 1350 nm": 6.9}, "mean_interband_ε2_from_800_to_2500_nm": 28}, "ground_state": {"method": "r²SCAN", "program": "dft", "energy_above_hull_meV_per_atom": 21, "magnetic_order": "ferromagnetic", "kind_of_order_is_decided_in_this_method": false}, "notes_on_the_results": {"notes": ["The free electrons' plasma energy is 3.72 eV (4.0 across c and 3.0 along c). The plasmon is given for light polarised across c, where the crystal conducts best. With the transitions between bands, the lowest plasmon lies at 9.94 eV, where that polarisation's ε₁ rises through zero and ε₂, with the free electrons' part, is 0.16.", "Up to 8 eV, the mean ε₂ of the transitions between bands has a local peak of 3.4 at 5.5 eV. For light polarised across c, the ε₂ of the transitions between bands is already over 1 at 0.3 eV, the lowest energy that is looked at, so no onset is given. A clear window, in which it stays under 1 just above the plasmon, is looked for only where the plasmon lies under 5 eV.", "At 633 nm, depending on the polarisation, it reflects 61% across c and 64% along c, a contrast of 3 points.", "Between 0.5 and 5 eV, a small sphere of it in water absorbs with its most prominent peak at 4.16 eV, where its cross-section for each volume is 174 μm² per μm³ and ε is −3.0 + 2.3i. The sphere's plasmon needs ε₁ near −3.5 and a small ε₂.", "The remaining notes are on the crystal's structure and ground state.", "The magnetic order is undecided, since the lowest states are too close to rank with confidence. DFT often gives a metal weak moments that the real one lacks, so this one's may not be real."]}, "run_times": {"this_property": ["r²SCAN single point with independent-particle optics (8 atoms, 392 k-points, 139 bands, k·p interpolation between the k-points, spin-polarised): 4.2 min on 4 vCPUs (AMD EPYC)."]}}